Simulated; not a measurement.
{"material": "amorphous SiO₂/largely crystalline HfO₂ with an oxide layer of 75% Zr and 25% Ce", "family": "dipole layers between amorphous silica and largely crystalline hafnia", "design": {"dopant": "Ce", "codopant": "Zr", "share": 75}, "added_cations_1e14_per_cm2": {"Ce": 1.81, "Zr": 5.44}, "method": "Learned potentials made this structure. NEP89 quenched the two films, and PET-MAD relaxed them, and then, with every mass set to 25 u, melted the middle of the stack at 5000 K, held it at 3200 K for 4.5 ps, cooled it to 1400 K in 9 ps and then to 100 K, and relaxed it. r²SCAN at 500 eV (PAW, Γ point, dipole correction) then relaxed it for up to 12 steps, towards 0.12 eV/Å. Atoms tagged 0 stayed where the potentials put them, and those tagged 2 moved as one body. The undoped stacks' and crystalline oxides' values were calculated beforehand in the DFT code, with the same PAW files. A threshold shift is the vacuum step of a blank, which is the same stack with a layer of HfO₂, less this stack's.", "check_against_measurements": "This method missed its check: for six elements, differences between mean shifts were 0.32 V off, where 0.25 was allowed and predicting no change gives 0.44. That supports a large change's direction, and not its size. The other quantities are unchecked. No measured shift was compared for Ce. No measured shift was compared for Zr.", "limits": "There is no silicon channel, gate metal or fixed charge, and the layer was put at the interface by hand. The potentials have no explicit long-range electrostatics. PET-MAD's energies favour large dipoles more than r²SCAN's do, so it probably exaggerates differences between layers. The slab's free faces can set its gap. The melt's height is fixed by an assumed volume for each oxide, which the added thickness mostly repeats.", "note": "This is one small glass. Its step scatters from glass to glass by 0.6 to 1.2 V, depending on the layer, so only the mean of many is a prediction. A state's shares are as the DFT code divides it among the atoms, and another division would give other shares.", "zero_of_the_shifts": "The blank only adds HfO₂ to HfO₂, which should shift nothing, yet its vacuum step lies 0.26 ± 0.05 V from that of the stack with no layer, for an unknown cause. So the zero of these shifts is unsure by about that much, and those from the blank were mostly more negative than the measured ones.", "threshold_shift_of_all_cells_V": {"mean": -0.289, "standard_error": 0.06, "cells": 124, "mean_from_the_stack_with_no_layer": -0.02}, "r2SCAN": {"vacuum_step_hafnia_less_silica_eV": -1.685, "slab_gap_eV": 1.431, "highest_filled_state_shares": {"O": 0.9, "Si": 0.01, "Hf": 0.02, "Zr": 0.01, "Ce": 0.07}, "lowest_empty_state_shares": {"O": 0.04, "Si": 0.0, "Hf": 0.0, "Zr": 0.0, "Ce": 0.96}, "threshold_shift_V": 0.583, "largest_force_left_eV_per_angstrom": 0.067, "dopants": {"Ce": {"effective_coordination_number": 4.77, "oxygen_bond_angstrom": 2.221, "share_of_its_oxygens_on_Si": 0.17, "share_of_its_oxygens_on_Hf": 0.75}, "Zr": {"effective_coordination_number": 4.93, "oxygen_bond_angstrom": 2.061, "share_of_its_oxygens_on_Si": 0.5, "share_of_its_oxygens_on_Hf": 0.6}}, "Si_O_Si_bridges": 38, "oxygens_on_one_Si": 20, "O_O_bonds": 0}, "structure_from_the_learned_potentials": {"cell_angstrom": [10.5, 10.5, 29.0], "elements": "O Si O Si O O Si Si O Si O Si O O O O Si O O O O Si Si O O O Si O O O O O Si O O O O Si O O O O Si O O Si Si Si O O O Si O O Si O O O O O O Si Si O O O O O Si Si Si Si O O O O O Hf O Hf O Hf O O O O Hf O O O Hf O O O Hf Hf O O O O O Hf O O O Hf O O O O O Hf Hf Hf Hf Hf Hf O O Hf O O O O Hf Hf O Hf O O Hf O Hf O O O O Hf Hf Hf O O O O O O O O O Zr O Zr O O O O O Zr Ce Zr O O Ce O O O Zr Zr", "tags": "110001111000001110101000011001101010100010010100000011001001111111111100121211121111221212211211111221221222122112122122212212122222111122121211111111111111111111111111", "positions_angstrom": [[7.282, 10.168, 13.523], [5.671, 4.601, 14.327], [5.775, 4.204, 5.383], [0.482, 7.724, 6.026], [7.397, 4.171, 7.393], [2.805, 3.501, 9.718], [7.857, 1.205, 10.219], [3.618, 7.568, 11.288], [3.653, 0.038, 18.146], [7.151, 4.893, 5.946], [1.87, 5.605, 8.262], [2.647, 4.184, 8.272], [4.549, 8.046, 6.284], [10.038, 4.964, 7.258], [7.08, 2.447, 9.497], [6.924, 5.425, 10.564], [6.152, 6.59, 9.736], [0.224, 9.252, 5.482], [7.303, 7.767, 9.666], [6.677, 8.81, 7.397], [6.275, 4.584, 15.855], [1.114, 0.074, 5.934], [10.056, 5.0, 5.626], [2.691, 8.866, 8.187], [0.391, 0.531, 7.303], [1.482, 1.708, 11.227], [2.843, 2.045, 10.444], [0.072, 7.45, 7.602], [1.223, 1.496, 5.153], [10.325, 6.107, 9.802], [10.032, 8.686, 11.864], [8.544, 4.627, 5.122], [2.678, 9.772, 9.519], [0.797, 4.043, 5.146], [3.192, 0.817, 9.398], [3.434, 2.932, 5.437], [8.0, 1.465, 11.807], [5.918, 7.465, 6.915], [4.088, 4.281, 7.536], [10.306, 6.548, 5.144], [4.069, 2.15, 11.544], [8.363, 1.619, 7.488], [0.286, 5.98, 8.282], [6.768, 4.909, 13.218], [2.669, 10.062, 5.988], [3.001, 0.034, 14.131], [9.507, 0.617, 8.11], [7.537, 9.067, 8.743], [5.611, 6.534, 8.207], [2.092, 7.518, 5.974], [8.942, 9.605, 8.215], [4.738, 3.371, 6.34], [9.896, 0.598, 13.537], [9.442, 1.102, 9.702], [7.131, 2.637, 7.877], [1.788, 3.089, 7.4], [9.023, 5.733, 12.239], [5.706, 2.26, 7.11], [6.842, 6.506, 5.978], [2.186, 9.906, 12.869], [7.095, 10.324, 9.764], [8.315, 0.93, 13.301], [3.748, 2.773, 13.005], [4.745, 6.713, 10.534], [1.032, 2.433, 15.371], [3.027, 1.652, 13.902], [9.369, 4.604, 15.6], [1.19, 9.684, 10.068], [1.95, 3.509, 16.112], [7.452, 5.837, 12.072], [1.808, 2.898, 5.762], [3.081, 8.616, 6.622], [10.428, 5.966, 18.617], [1.879, 8.984, 23.874], [7.237, 3.833, 18.133], [5.38, 8.982, 23.87], [8.901, 0.023, 20.23], [0.338, 7.397, 19.762], [8.419, 5.05, 20.256], [3.63, 2.585, 23.436], [1.827, 2.552, 19.448], [5.197, 9.365, 18.724], [4.407, 5.493, 17.87], [6.994, 6.943, 17.715], [3.632, 4.054, 22.045], [7.132, 4.053, 22.054], [3.732, 6.33, 19.661], [1.888, 6.542, 23.818], [9.427, 2.868, 19.65], [0.129, 4.057, 22.058], [7.129, 2.58, 23.441], [6.893, 9.666, 17.787], [5.164, 0.082, 20.262], [8.879, 6.54, 23.826], [5.409, 6.744, 16.48], [0.566, 4.114, 19.199], [2.066, 10.14, 15.414], [8.845, 9.989, 16.123], [0.979, 0.369, 17.445], [1.883, 3.733, 23.866], [7.134, 1.328, 21.854], [7.116, 6.562, 19.734], [3.638, 6.583, 21.86], [0.122, 1.331, 21.86], [4.604, 5.832, 14.634], [5.382, 5.172, 22.342], [0.127, 9.303, 22.06], [7.132, 6.581, 21.863], [4.269, 8.205, 17.195], [3.628, 9.303, 22.053], [8.878, 3.732, 23.874], [8.682, 8.451, 17.518], [0.297, 6.063, 15.739], [3.631, 7.834, 23.447], [2.733, 5.944, 13.555], [0.129, 7.836, 23.454], [8.88, 5.173, 22.35], [1.926, 0.017, 20.266], [5.381, 1.289, 23.806], [7.13, 7.833, 23.45], [3.628, 1.328, 21.854], [0.103, 8.808, 18.332], [7.132, 9.3, 22.056], [5.381, 6.539, 23.82], [3.466, 1.321, 19.74], [0.128, 2.585, 23.444], [9.34, 1.944, 17.01], [5.381, 10.416, 22.337], [0.132, 6.584, 21.868], [8.878, 8.984, 23.878], [1.878, 10.42, 22.343], [5.377, 3.731, 23.867], [0.015, 0.812, 15.774], [4.064, 7.637, 12.873], [1.045, 4.187, 17.298], [2.997, 4.199, 12.754], [1.878, 1.293, 23.811], [8.878, 10.42, 22.344], [7.488, 3.253, 19.969], [1.883, 5.173, 22.344], [5.549, 5.186, 20.264], [8.876, 1.29, 23.817], [4.562, 10.067, 14.276], [5.045, 3.181, 13.915], [6.905, 7.341, 12.362], [2.364, 7.774, 19.227], [9.346, 7.304, 16.158], [1.948, 5.307, 20.213], [8.709, 7.769, 19.625], [5.878, 8.612, 13.419], [3.66, 9.016, 10.596], [8.151, 3.296, 16.211], [0.792, 6.479, 13.753], [2.11, 4.858, 15.203], [3.371, 3.01, 16.704], [5.095, 2.628, 19.329], [2.23, 6.742, 11.532], [0.624, 10.451, 11.819], [0.009, 0.808, 19.398], [0.039, 6.87, 11.67], [1.684, 7.42, 16.374], [5.305, 7.688, 19.814], [6.718, 0.171, 15.79], [6.186, 1.975, 16.603], [6.308, 8.105, 15.236], [7.938, 1.915, 14.556], [2.126, 9.056, 17.311], [5.108, 3.464, 17.544]]}, "structure_after_r2SCAN": {"cell_angstrom": [10.5, 10.5, 29.0], "elements": "O Si O Si O O Si Si O Si O Si O O O O Si O O O O Si Si O O O Si O O O O O Si O O O O Si O O O O Si O O Si Si Si O O O Si O O Si O O O O O O Si Si O O O O O Si Si Si Si O O O O O Hf O Hf O Hf O O O O Hf O O O Hf O O O Hf Hf O O O O O Hf O O O Hf O O O O O Hf Hf Hf Hf Hf Hf O O Hf O O O O Hf Hf O Hf O O Hf O Hf O O O O Hf Hf Hf O O O O O O O O O Zr O Zr O O O O O Zr Ce Zr O O Ce O O O Zr Zr", "tags": "110001111000001110101000011001101010100010010100000011001001111111111100121211121111221212211211111221221222122112122122212212122222111122121211111111111111111111111111", "positions_angstrom": [[7.028, 10.222, 13.532], [5.45, 4.611, 14.335], [5.775, 4.204, 5.383], [0.482, 7.724, 6.026], [7.397, 4.171, 7.393], [2.794, 3.513, 9.723], [7.804, 1.207, 10.203], [3.453, 7.58, 11.258], [3.335, 0.049, 18.134], [7.151, 4.893, 5.946], [1.87, 5.605, 8.262], [2.647, 4.184, 8.272], [4.549, 8.046, 6.284], [10.038, 4.964, 7.258], [7.064, 2.468, 9.494], [6.755, 5.456, 10.619], [6.068, 6.64, 9.75], [0.224, 9.252, 5.482], [7.262, 7.784, 9.691], [6.677, 8.81, 7.397], [6.04, 4.61, 15.865], [1.114, 0.074, 5.934], [10.056, 5.0, 5.626], [2.691, 8.866, 8.187], [0.391, 0.531, 7.303], [1.365, 1.742, 11.157], [2.764, 2.049, 10.427], [0.072, 7.45, 7.602], [1.223, 1.496, 5.153], [10.248, 6.077, 9.78], [9.816, 8.751, 11.71], [8.544, 4.627, 5.122], [2.586, 9.799, 9.499], [0.797, 4.043, 5.146], [3.122, 0.834, 9.375], [3.434, 2.932, 5.437], [7.896, 1.452, 11.796], [5.918, 7.465, 6.915], [4.088, 4.281, 7.536], [10.306, 6.548, 5.144], [3.946, 2.11, 11.575], [8.363, 1.619, 7.488], [0.286, 5.98, 8.282], [6.576, 4.94, 13.26], [2.669, 10.062, 5.988], [2.704, 0.054, 14.096], [9.507, 0.617, 8.11], [7.537, 9.067, 8.743], [5.611, 6.534, 8.207], [2.092, 7.518, 5.974], [8.942, 9.605, 8.215], [4.738, 3.371, 6.34], [9.69, 0.565, 13.543], [9.404, 1.084, 9.724], [7.131, 2.637, 7.877], [1.788, 3.089, 7.4], [8.836, 5.828, 12.26], [5.706, 2.26, 7.11], [6.842, 6.506, 5.978], [1.901, 9.947, 12.82], [7.058, 10.335, 9.727], [8.119, 0.935, 13.313], [3.555, 2.765, 13.004], [4.623, 6.813, 10.477], [0.769, 2.462, 15.385], [2.777, 1.675, 13.892], [9.143, 4.614, 15.599], [1.071, 9.739, 9.982], [1.68, 3.568, 16.097], [7.258, 5.886, 12.124], [1.808, 2.898, 5.762], [3.081, 8.616, 6.622], [10.046, 5.957, 18.638], [1.519, 9.015, 23.864], [6.94, 3.822, 18.14], [5.019, 9.013, 23.86], [8.525, 0.054, 20.212], [0.003, 7.388, 19.755], [8.054, 5.065, 20.258], [3.27, 2.615, 23.426], [1.511, 2.574, 19.43], [4.872, 9.385, 18.712], [4.108, 5.516, 17.844], [6.681, 6.957, 17.707], [3.272, 4.085, 22.035], [6.771, 4.084, 22.044], [3.4, 6.338, 19.635], [1.528, 6.572, 23.808], [9.096, 2.88, 19.643], [-0.231, 4.088, 22.047], [6.768, 2.611, 23.43], [6.569, 9.676, 17.754], [4.822, 0.092, 20.251], [8.518, 6.571, 23.815], [5.108, 6.771, 16.463], [0.246, 4.123, 19.175], [1.75, 10.175, 15.372], [8.569, 10.014, 16.156], [0.687, 0.348, 17.437], [1.523, 3.763, 23.856], [6.773, 1.358, 21.844], [6.776, 6.59, 19.733], [3.277, 6.613, 21.85], [-0.239, 1.362, 21.849], [4.348, 5.816, 14.624], [5.022, 5.202, 22.332], [-0.233, 9.333, 22.05], [6.772, 6.611, 21.853], [3.961, 8.216, 17.179], [3.268, 9.333, 22.043], [8.517, 3.762, 23.864], [8.373, 8.426, 17.498], [0.006, 6.131, 15.595], [3.27, 7.864, 23.436], [2.523, 5.934, 13.49], [-0.231, 7.866, 23.443], [8.519, 5.203, 22.34], [1.577, 0.036, 20.247], [5.02, 1.319, 23.796], [6.769, 7.863, 23.44], [3.268, 1.358, 21.844], [-0.232, 8.799, 18.326], [6.771, 9.33, 22.046], [5.02, 6.569, 23.809], [3.122, 1.331, 19.725], [-0.232, 2.615, 23.434], [9.105, 1.967, 17.022], [5.02, 10.447, 22.327], [-0.229, 6.614, 21.858], [8.517, 9.014, 23.868], [1.518, 10.45, 22.333], [5.016, 3.761, 23.856], [-0.21, 0.82, 15.74], [3.864, 7.609, 12.855], [0.822, 4.252, 17.306], [2.809, 4.185, 12.719], [1.517, 1.323, 23.8], [8.517, 10.45, 22.334], [7.176, 3.255, 19.981], [1.522, 5.204, 22.334], [5.192, 5.21, 20.251], [8.515, 1.32, 23.807], [4.258, 10.062, 14.268], [4.843, 3.183, 13.925], [6.682, 7.38, 12.409], [2.036, 7.786, 19.187], [9.031, 7.318, 16.103], [1.594, 5.348, 20.199], [8.376, 7.773, 19.622], [5.614, 8.664, 13.411], [3.491, 9.068, 10.655], [7.919, 3.322, 16.237], [0.589, 6.552, 13.66], [1.816, 4.888, 15.138], [3.114, 3.056, 16.647], [4.751, 2.635, 19.296], [2.067, 6.743, 11.464], [0.393, 10.522, 11.688], [-0.352, 0.806, 19.358], [-0.143, 6.927, 11.608], [1.346, 7.449, 16.34], [4.956, 7.707, 19.794], [6.478, 0.203, 15.797], [5.929, 1.996, 16.584], [6.012, 8.148, 15.232], [7.749, 1.936, 14.559], [1.809, 9.054, 17.329], [4.83, 3.496, 17.532]]}, "run_times": ["melt and quench of 2 cells with the learned potential PET-MAD, 64 runs (168 atoms): 2,177 to 7,781 s each on 4 vCPUs (AMD EPYC, Intel Xeon).", "r²SCAN relaxation, 128 runs (168 atoms): 385 to 3,536 s each on 16 vCPUs (AMD EPYC, Intel Xeon).", "HSE06 single point, 4 runs (168 atoms): 550 to 2,776 s each on 16 vCPUs (AMD EPYC, Intel Xeon)."]}